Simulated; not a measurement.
{"formula": "RhPb", "space_group": "P6/mmm", "property": "relaxed structure and ground state", "method": {"name": "r²SCAN-L", "program": "VASP 6.6.1", "in_general": "The crystal is relaxed with density functional theory in VASP, a plane-wave PAW code, using r²SCAN-L, a meta-GGA functional that takes the density's Laplacian in place of the orbitals' kinetic energy, with spin. DFT starts from a learned potential's guess (PET-MAD or PET-OMat) where that lies near the starting structure, and from the starting structure too where the guess goes far. A few collinear magnetic orders are tried wherever a moment survives, and the relaxation keeps the starting symmetry unless such an order lowers it. All this is at 0 K, for perfectly ordered crystals, without zero-point energy, spin–orbit coupling, a Hubbard U or long-range dispersion forces. VASP gives the energies, forces and stresses, and our own optimiser moves the atoms and the cell, with the stress corrected for the finite cutoff. With moments it converges badly in VASP at these settings. In our tests on 16 small magnets a tenth of its runs failed, and only four crystals had a result after four or more hours on 16 CPUs. Four elements that it doesn't take here converged in it to energies that seem too low by over 0.1 eV per atom, and a compound could do the same.", "caveats": ["In our tests this functional took one or more elements, which it isn't run on, to energies that seem too low by over 0.1 eV per atom. A compound could do the same."]}, "values": {"volume_Å3_per_atom": 21.47, "density_g_per_cm3": 11.99, "formation_energy_eV_per_atom": -0.104, "band_gap_eV": 0.0, "magnetic_order": "none"}, "structure": {"cell": {"a": 5.748, "c": 4.503}, "sites": [["Rh", "3f", 0.5, 0, 0], ["Pb", "1a", 0, 0, 0], ["Pb", "2d", "1/3", "2/3", 0.5]], "relaxed_in": "r²SCAN-L", "starting_structure": "a measured one from the Crystallography Open Database", "before_relaxation": {"space_group": "P6/mmm", "cell": {"a": 5.678, "c": 4.428}, "sites": [["Rh", "3f", 0.5, 0, 0], ["Pb", "1a", 0, 0, 0], ["Pb", "2d", "1/3", "2/3", 0.5]]}}, "measured": ["Measured at an unlisted temperature: a = 5.678 Å and c = 4.428 Å (Zeitschrift für Metallkunde 63, 751, 1972; COD 1537877). The relaxed volume is 4.2% larger."], "notes_on_the_results": {"notes": ["Relaxed RhPb: space group P6/mmm, 6 atoms in the primitive cell, 21.47 Å³ per atom, 11.99 g/cm³", "Neighbours: Rh has 6 Pb (4 at 2.80 and 2 at 2.87 Å) and 4 Rh at 2.87 Å. Pb1 has 6 Rh at 2.87 Å. Pb2 has 6 Rh at 2.80 Å and 3 Pb at 3.32 Å.", "Formation energy: −0.104 eV per atom, from fcc Rh (space group Fm-3m) and fcc Pb (space group Fm-3m).", "Magnetism: no moments. No lower state came from starting with parallel spins.", "Band gap (r²SCAN-L): none, so it is a metal. The density of states at the Fermi level, averaged over about 0.1 eV, is 0.36 per eV per atom."]}, "run_times": {"this_calculation": ["VASP, r²SCAN-L single point, 4 runs (6 atoms): from 1.9 min (252 k-points, light settings) to 3.6 min (441 k-points) on 4 vCPUs, summing to 11 min.", "The learned potential PET-OMat, finite-difference Hessian to precondition DFT's relaxation, 2 runs (6 atoms): 8 s each on 4 vCPUs (AMD EPYC).", "VASP, r²SCAN-L relaxation, 2 runs (6 atoms): 13 min (189 k-points, 3 steps) and 17 min (441 k-points, 4 steps) on 16 vCPUs.", "VASP, r²SCAN-L single point with band energies (6 atoms, 441 k-points, bands at 96 k-points): 4.2 min on 16 vCPUs (AMD EPYC).", "Together these used 9.9 vCPU-hours."]}}